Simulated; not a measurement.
{"formula": "Cs2TlPb2F7", "space_group": "C2/m", "property": "refractive index and optical absorption", "method": {"name": "r²SCAN by independent particles, moved to HSE06's gap, without excitons, local fields, phonons or spin–orbit coupling", "program": "dft", "known_error": "In our tests on 54 crystals with direct gaps over 1.2 eV, it missed the refractive index measured below the gap by 3% on average, while Abbe numbers were about a quarter too high, and absorption near the edge was often only half the measured."}, "notes": ["If p, d or f levels of Tl and Pb form a band edge, spin–orbit coupling mixes them, which can brighten a weak or forbidden transition, though not one that parity forbids, and can shrink the spread between polarisations.", "The onsets share the error of HSE06's gap. In our tests on ten halides of Tl or Pb, HSE06 without spin–orbit coupling missed the measured gap by 0.3 eV on average, either way.", "In our tests on five halides of Tl or Pb, HSE06's gap with the coupling was 0.4 to 1.0 eV narrower than the measured one.", "Coordinates of k are in the reciprocal axes of the conventional cell.", "The remaining notes are on the crystal's structure and ground state.", "Without spin–orbit coupling, the gap in r²SCAN of a halide of Tl or Pb is typically about 10% too narrow.", "With spin–orbit coupling a gap in r²SCAN is usually too narrow, so it needn't be nearer the real one than the gap without."], "caution": "Some of these results are doubtful; see the notes after them.", "values": {"refractive_index_at_long_wavelengths": 1.71, "electronic_permittivity": 2.92, "refractive_index_at_589_nm": 1.74, "refractive_index_at_589_nm_by_polarisation": {"along b": 1.73, "at 23° from c": 1.75, "at 37° from a": 1.75}, "birefringence_at_long_wavelengths": 0.02, "birefringence_at_589_nm": 0.023, "abbe_number": 28, "onset_of_direct_absorption_at_1_per_μm_eV": 4.5, "onset_above_band_gap_eV": 0.42, "onset_of_direct_absorption_at_10_per_μm_eV": 4.65, "direct_absorption_at_589_nm_per_μm": 0, "efficiency_of_an_ideal_solar_cell_0.5_μm_thick_by_direct_absorption_percent": 0.0}, "structure": {"cell": {"a": 6.369, "b": 7.051, "c": 12.578, "beta": 103.27}, "sites": [["Cs", "4i", 0.1875, 0, 0.3722], ["Tl", "2a", 0, 0, 0], ["Pb", "4i", 0.4085, 0, 0.8073], ["F", "2b", 0, 0.5, 0], ["F", "4i", 0.2757, 0, 0.6064], ["F", "8j", 0.129, 0.2021, 0.8214]], "relaxed_in": "r²SCAN", "starting_structure": "a calculated one from the Alexandria database"}, "ground_state": {"method": "r²SCAN", "program": "dft", "energy_above_hull_meV_per_atom": 60, "magnetic_order": "none"}, "notes_on_the_results": {"notes": ["Every transition is moved up by 0.71 eV, which makes the least direct gap 4.33 eV, as in HSE06. The band gap in HSE06 is 4.09 eV, and without phonons nothing is absorbed between the two.", "The transition across r²SCAN's least direct gap, at the zone-boundary point k = (0, 1, 0), is forbidden or nearly so: its Kane energy 2|p|²/m is under 0.01 eV. The first transition at that point whose mean Kane energy is 1 eV or more lies 0.44 eV higher.", "Some polarisation reaches 1 per μm at 4.49 eV, and at 4.61 eV all of them do, a spread of 0.12 eV. The first polarisation lies at 44° from a and the last along b, 90° apart.", "Up to 11 eV, the mean ε₂, smoothed by 0.1 eV, has peaks of 1.9 at 5.4 eV, 2.6 at 6.7 eV, 2.8 at 7.4 eV and 2.9 at 9.2 eV.", "Spin–orbit coupling, which is left out, narrows the least direct gap by 0.30 eV, and may move the onsets by as much."]}, "run_times": {"this_property": ["HSE06 single point with band energies (12 atoms, 30 k-points, bands at 4 k-points): 22 s on 16 vCPUs (Intel Xeon).", "r²SCAN single point with independent-particle optics (12 atoms, 75 k-points, 106 bands, k·p interpolation between the k-points): 73 s on 4 vCPUs (Intel Xeon).", "r²SCAN single point with independent-particle optics (12 atoms, 75 k-points, 1 k-point for the optics, 27 empty bands): 59 s on 4 vCPUs (Intel Xeon).", "Together these used 15 vCPU-minutes."]}}